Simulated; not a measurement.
{"formula": "SrFeN3", "space_group": "Cmcm", "property": "altermagnetism and spin splitting", "method": {"name": "r²SCAN", "program": "dft", "known_error": "Its classing of a given order agreed with a second analysis for all 137 antiferromagnets in our tests, so it is as sure as the calculated order and structure."}, "notes": ["In the calculated order, spins are opposed in all of the Fe–Fe pairs at 3.61 Å and in none at 4.07 Å. The real crystal's pattern can be another.", "The remaining notes are on the crystal's structure and ground state.", "r²SCAN can choose the wrong magnetic order, or give one to a crystal that really has none."], "caution": "The crystal's structure or ground state is in some doubt; see the notes after the results.", "structure": {"cell": {"a": 4.071, "b": 11.979, "c": 5.662}, "sites": [["Sr", "4c", 0, 0.3828, 0.25], ["Fe", "4c", 0, 0.0933, 0.25], ["N", "4a", 0, 0, 0], ["N", "8g", 0.1509, 0.6917, 0.25]], "relaxed_in": "r²SCAN", "starting_structure": "a calculated one from the Alexandria database"}, "values": {"is_altermagnet": false, "largest_spin_moment_within_a_sphere_μB": 2.39}, "ground_state": {"method": "r²SCAN", "program": "dft", "energy_above_hull_meV_per_atom": 0, "magnetic_order": "antiferromagnetic"}, "notes_on_the_results": {"notes": ["It isn't an altermagnet, since an inversion takes one spin's atoms to the other's, which makes the two spins' bands the same at every k-point. None of the orders that were searched is one.", "The remaining notes are on the crystal's structure and ground state.", "Calculated moments can open a gap as narrow as this crystal's in one that is really a metal, as r²SCAN's do in TaSe₂, though a real gap may also be wider."]}}